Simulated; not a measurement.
{"formula": "PdPtAl2", "space_group": "P2_1", "property": "plasma frequency and Fermi velocity", "method": {"name": "r²SCAN", "program": "The DFT code and BoltzTraP2 26.3.1", "known_error": "In our tests on 28 metals, its plasma frequencies missed the measured ones by 13% in the median and were mostly too high, most of all in the magnets Fe and FeSn, at 1.7 and 2.6 times the measured."}, "notes": ["BoltzTraP2 interpolated the bands from 1314 irreducible k-points. The sums over the Fermi surface are at 300 K, without spin–orbit coupling. The plasma frequency is Drude's, unscreened. All electrons are taken to have one mean free path λ, which isn't calculated. Correlations that make electrons heavier are left out."], "structure": {"cell": {"a": 4.871, "b": 4.868, "c": 4.87, "beta": 90.5}, "sites": [["Pd", "2a", 0.0977, 0, 0.1489], ["Pt", "2a", 0.3972, 0.1992, 0.6521], ["Al", "2a", 0.096, 0.5073, 0.3444], ["Al", "2a", 0.407, 0.6951, 0.8447]], "relaxed_in": "r²SCAN", "starting_structure": "a calculated one from the Open Quantum Materials Database"}, "values": {"plasma_frequency_eV": 3.3, "rms_fermi_velocity_1e5_m_per_s": 5.46, "resistivity_times_mean_free_path_1e-16_ohm_m2": 26.3, "lowest_plasma_frequency_eV": 3.09, "highest_plasma_frequency_eV": 3.51, "resistivity_times_mean_free_path_along_best_axis_1e-16_ohm_m2": 23.5, "resistivity_times_mean_free_path_along_worst_axis_1e-16_ohm_m2": 29.7}, "ground_state": {"method": "r²SCAN", "program": "dft", "energy_above_hull_meV_per_atom": 0, "magnetic_order": "none"}, "notes_on_the_results": {"notes": ["The plasma frequency is 3.51 eV at 10° from [101], 3.30 along b and 3.09 at 10° from [10−1], with a root mean square of 3.30. On their own k-mesh, these sums have 0.20 states per eV and atom at the Fermi level.", "The resistivity times λ is 23.5 × 10⁻¹⁶ Ω m² at 13° from [101], 26.2 along b and 29.7 at 13° from [10−1], with a harmonic mean of 26.3."]}, "run_times": {"this_property": ["r²SCAN single point with band energies, 5 runs (8 atoms, 360 k-points): from 12 s (bands at 182 k-points) to 27 s (bands at 1,314 k-points) on 16 vCPUs (AMD EPYC), summing to 94 s.", "BoltzTraP2, band interpolation and Boltzmann transport, 3 runs (8 atoms, 4 bands): from 5 s (182 irreducible k-points) to 10 s (1,314 irreducible k-points) on 4 vCPUs (AMD EPYC), summing to 21 s.", "Together these used 26 vCPU-minutes."]}}